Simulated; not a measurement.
{"formula": "Co2In2O7", "space_group": "I4_1/amd", "property": "effective masses", "method": {"name": "r²SCAN+U without spin–orbit coupling or phonons, as the bare bands' conductivity masses, averaged over each edge's carriers at 300 K", "program": "The DFT code and BoltzTraP2 26.3.1"}, "notes": ["A carrier's mass is the harmonic mean over directions.", "The distance to the next band is the least at one k-point, among the states within 0.1 eV of the edge.", "Spin–orbit coupling on its heavy atoms can change the masses markedly.", "The moments are held in their order, which a real crystal may have lost at 300 K. Another order, even of nearly the same energy, can halve or double a heavy mass.", "These masses can depend strongly on the U, and with the same U two codes differed by a quarter in one of our tests. Real carriers in such a crystal may hop as small polarons, which are left out.", "The remaining notes are on the crystal's structure and ground state.", "In our tests on oxides, the gap in r²SCAN with a U missed measured ones by 0.5 eV on average, and was about as often too wide as too narrow.", "r²SCAN+U can choose the wrong magnetic order, or give one to a crystal that really has none.", "With a U, an order of the d orbitals can distort a crystal far more than it really does."], "caution": "Some of these results are doubtful; see the notes after them.", "structure": {"origin_choice": 2, "cell": {"a": 6.836, "c": 9.549}, "sites": [["Co", "8c", 0, 0, 0], ["In", "8d", 0, 0, 0.5], ["O", "4b", 0, 0.25, 0.375], ["O", "8e", 0, 0.25, 0.0822], ["O", "16g", 0.2034, 0.4534, 0.875]], "relaxed_in": "r²SCAN+U (U = 2.3 eV on Co)", "starting_structure": "a calculated one from the Materials Project"}, "values": {"electron_mass_mₑ": 0.97, "electron_masses_by_direction_mₑ": {"in the ab plane": 1.2, "along c": 0.71}, "electron_density_of_states_mass_mₑ": 0.92, "effective_density_of_conduction_states_at_300_K_per_cm3": 2.2e+19, "distance_to_the_next_conduction_band_of_its_spin_eV": 0.5, "hole_mass_mₑ": 3.5, "hole_masses_by_direction_mₑ": {"in the ab plane": 8.5, "along c": 1.6}, "hole_density_of_states_mass_mₑ": 4.1, "effective_density_of_valence_states_at_300_K_per_cm3": 2.1e+20, "distance_to_the_next_valence_band_of_its_spin_eV": 0.07}, "ground_state": {"method": "r²SCAN+U", "program": "dft", "energy_above_hull_meV_per_atom": 73, "magnetic_order": "antiferromagnetic"}, "notes_on_the_results": {"notes": ["The gap of these bands, 0.93 eV, is well under HSE06's, 1.88, but HSE06 can overstate the gaps of such compounds, so either may be the nearer.", "The magnetic cell is twice as large as the crystal's primitive cell. That folds the bands, so the next band can be the same one, brought from another wavevector.", "The remaining notes are on the crystal's structure and ground state.", "The crystal's relaxation began in space group Fd-3m with 22 atoms in the primitive cell, and didn't keep that symmetry."], "on_the_method": {"known_error": "We have no test on magnets or on bands as narrow as its holes', whose masses depend strongly on the functional and the U, and whose real carriers often hop as small polarons."}}, "run_times": {"this_property": ["r²SCAN+U single point with band energies, 7 runs (44 atoms, 96 k-points, spin-polarised): from 58 s (bands at 20 k-points) to 3.8 min (bands at 160 k-points) on 16 vCPUs (AMD EPYC), summing to 20 min.", "BoltzTraP2, band interpolation and Boltzmann transport (44 atoms, 16 bands, 278 irreducible k-points): 6 s on 4 vCPUs (AMD EPYC).", "Together these used 5.2 vCPU-hours."]}}